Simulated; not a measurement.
{"material": "amorphous Zr₀.₈Y₀.₂O₁.₉ on Si", "family": "amorphous insulators on silicon, germanium and other cubic channels", "design": {"channel": "Si", "host": "Zr", "guest": "Y", "share": 0.2, "nitrogen": 0}, "what": "band alignment of amorphous Zr₀.₈Y₀.₂O₁.₉ and Si(001), as the mean of 10 stacks", "method": "A stack is periodic, with two abrupt interfaces on Si(001), and has no native oxide, interlayer, hydrogen or fixed charge. The insulator has just enough extra anions to take the electrons of the faces' cut bonds. The insulator was melted and quenched between the faces by the learned potential PET-MAD, with every mass set to 25 u, under restraints that keep the channel whole, its back bonds free of anions, the anions apart and the film unpolarised. Then r²SCAN relaxed it for up to about eight steps at one k-point, with the channel's inner planes held, and lined up the two sides by the potentials at their atoms. The insulator's edges are medians over 6 cells of the glass alone, which PET-MAD quenched and r²SCAN relaxed. They are from PBE0 with 1/ε∞ of exact exchange, in one snapshot of PET-MAD's zero-point and 300 K vibrations. The channel's edges are HSE06's at r²SCAN's lattice, with the valence edge raised as spin–orbit coupling raises r²SCAN's. The code is our DFT code, but for the channel's lattice and spin–orbit shift and the glass's ε∞, which are VASP's. The optical permittivity is from r²SCAN in VASP.", "check_against_measurements": {"summary": "This method failed its check, against internal photoemission from one group on 12 channels and photoemission from seven groups on silicon. Between channels, a change in the insulator's conduction edge over the channel's valence edge was 0.68 eV off (root mean square), where 0.5 was allowed and predicting no change gives 0.70. A change of insulator was 0.69 eV off for electrons, against 0.64, and 0.87 for holes, against 0.92. Without silica, both were about twice as far off as predicting no change. Against internal photoemission, the conduction edges of insulators other than silica lay 0.5 eV too low on silicon, on average, and 0.5 eV too high on germanium. Barriers for holes were 0.7 eV too high on average, and Al₂O₃'s and HfO₂'s on silicon 0.9 to 2.3 eV too high. Nine of the alloy channels weren't compared, SiGe among them. The channel's gap, which the barrier for electrons subtracts, is unchecked, as are the density, the permittivity and the bonds.", "properties": {}}, "caveats": ["The potential feels no long-range field, and it sets where the ions near the interface end up, and so the interface's dipole. Melting eight pairs again in r²SCAN moved their mean barriers by up to 0.7 eV, and the standard errors leave that out.", "A stack has a gap if r²SCAN gives it over 0.3 eV at its one k-point. The others are averaged in, and the mean is unsound if they are the majority.", "By our own rule, a cell is partly crystallised if its cations' strongest Bragg peak is over half a perfect crystal's. Glassy ones have 0.15 to 0.4 of it, and some lie between.", "The hybrid's gaps of these glasses can miss those of real films by about 2 eV either way. Silica's is 9.9 eV against a measured 8.9 (Afanas'ev and Stesmans, 2000)."], "why_null": "On silicon, melts by this potential put the conduction edges of Al₂O₃, AlN and ZrO₂ 0.9 to 1.7 eV below those from internal photoemission, so such melts' barriers are left null where the cations are mostly Al or mostly Zr.", "against_photoemission": "This very pair wasn't compared. In the check's ZrO₂ on Si, the insulator's conduction edge over the channel's valence edge is 0.57 eV below the median of 3 series of measurements (whose values span 1.0 eV), and the barrier for holes is 0.30 eV above the median of 3 series of measurements (whose values span 0.6 eV). This design may miss by another amount.", "percent_of_stacks_with_a_gap": 100.0, "channel_gap_ev": 1.117, "values": {"electron_barrier_ev": null, "hole_barrier_ev": null, "insulator_gap_ev": 5.593, "density_g_cm3": 5.352, "optical_permittivity": 4.465}, "standard_errors_of_sampling": {"electron_barrier_ev": null, "hole_barrier_ev": null, "insulator_gap_ev": 0.139, "density_g_cm3": 0.056, "optical_permittivity": 0.058}, "standard_deviation_between_stacks_ev": 0.309, "with_the_glass_edges_from": {"r2scan": {"electron_barrier_ev": null, "hole_barrier_ev": null}, "hse06": {"electron_barrier_ev": null, "hole_barrier_ev": null}, "dielectric_dependent_pbe0_at_rest": {"electron_barrier_ev": null, "hole_barrier_ev": null}}, "partly_crystallised_but_counted_with_the_rest": {"stacks": "0 of 10", "cells_of_the_glass": "1 of 6"}, "definitions": "The barrier for holes is the channel's valence edge less the insulator's, and that for electrons is the insulator's conduction edge less the channel's. By our own rule, the glass's valence edge passes over one filled level for every 20 anions, which in oxides usually puts it 0.2 to 0.7 eV under the highest, and with nitrogen can put it further. Its conduction edge passes over up to as many empty levels that are spread over fewer than ten atoms.", "run_times": ["r²SCAN and HSE06 on the channel's crystal in our DFT code (8 atoms): 26 s on 16 vCPUs (Intel Xeon).", "melt, quench and vibrations of the glass with PET-MAD, 6 runs (87 atoms): 726 to 2,023 s each on 4 vCPUs (AMD EPYC, Intel Xeon).", "r²SCAN relaxation of the glass in our DFT code, 6 runs (87 atoms): 100 to 357 s each on 16 vCPUs (AMD EPYC, Intel Xeon).", "levels of the glass in our DFT code, once with HSE06 and twice with dielectric-dependent PBE0, 6 runs (87 atoms): 132 to 382 s each on 16 vCPUs (AMD EPYC).", "melt and quench of the insulator on the channel with PET-MAD, 10 runs (220 atoms): 819 to 1,612 s each on 16 vCPUs (AMD EPYC, Intel Xeon).", "r²SCAN relaxation of the stack in our DFT code, 10 runs (220 atoms): 90 to 190 s each on 16 vCPUs (AMD EPYC, Intel Xeon)."]}